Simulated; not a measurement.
{"formula": "Nb", "space_group": "Im-3m", "property": "sound speeds, the Debye temperature, and rough estimates of the thermal conductivity", "method": {"name": "Christoffel's equation for sound, starting from the crystal as relaxed in RPBE", "program": "dft", "run_in": "RPBE", "by_quantity": ["Debye temperature, longitudinal speed of sound, transverse speed of sound: RPBE, from the elastic constants"], "in_general": "The elastic constants, from strained cells in the ground state's own method, give the speeds and the Debye temperature. Cahill's model gives the conductivity of a glass, and Slack's formula a rough one for the crystal, with no scattering calculated and the anharmonicity guessed from Poisson's ratio. In our test on 51 measured crystals, with r²SCAN's elastic constants, Slack's was typically off by a factor of 2.6, either way. The ground state's own program gives the stresses. Our own scripts fit the elastic constants to them, and apply the published formulas."}, "values": {"longitudinal_sound_speed_of_a_polycrystal_in_km/s": 4.9, "shear_sound_speed_of_a_polycrystal_in_km/s": 1.81, "Debye_mean_of_the_sound_speeds_in_km/s": 2.0, "highest_sound_speed_in_any_direction_in_km/s": 5.31, "lowest_sound_speed_in_any_direction_in_km/s": 1.42, "acoustic_impedance_of_a_polycrystal_in_MRayl": 41.0, "Debye_temperature_from_the_elastic_constants_in_K": 226, "least_lattice_thermal_conductivity_at_300_K_by_Cahill's_model_in_W/(m_K)": 0.62, "lattice_thermal_conductivity_at_300_K_by_Slack's_formula_in_W/(m_K)": null}, "structure": {"cell": {"a": 3.328}, "sites": [["Nb", "2a", 0, 0, 0]], "relaxed_in": "RPBE", "starting_structure": "a measured one from the Crystallography Open Database"}, "notes_on_the_results": {"notes": ["Sound, from the elastic constants by the DFT code's RPBE: in a polycrystal 4.90 km/s lengthwise and 1.81 in shear, from a bulk modulus of 164 GPa, a shear modulus of 27.5 GPa and a density of 8.37 g/cm³. Its acoustic impedance is 41.0 MRayl.", "The three waves' speeds in km/s are 5.31, 1.42 and 1.42 along a. Over all directions they range from 1.42 to 5.31.", "Debye temperature: 226 K, from a mean speed of 2.00 km/s, which is over the single crystal's directions and weights the slowest waves most.", "Cahill's model gives 0.62 W/(m K) at 300 K for the conductivity that its lattice would have as a glass, which is roughly the least that it could have.", "In RPBE it is a metal, whose electrons carry and scatter heat, so Slack's estimate is left out."]}, "run_times": {"this_calculation": ["RPBE relaxation in a fixed cell for the elastic constants, 2 runs (1 atom, 28×28×28 k-mesh, 1 step): 7 to 10 s each on 4 vCPUs (AMD EPYC)."]}}